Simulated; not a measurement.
{"formula": "SrCd2P2", "space_group": "P-3m1", "property": "electric field gradients and quadrupole couplings", "method": {"name": "r²SCAN", "program": "dft", "known_error": "In our tests on 74 crystals, 83 quadrupole couplings of various elements lay typically 10% from the measured ones, and within 25% four times in five, though small ones can be far off."}, "notes": ["The gradients are for atoms at rest. Vzz is the tensor's principal value of largest size. A coupling is the size of eQVzz/h, for the isotope's tabulated quadrupole moment Q (Stone, IAEA, INDC(NDS)-0833, 2021).", "The remaining notes are on the crystal's structure and ground state.", "The gap in r²SCAN is typically 20 to 30% too narrow, by our tests."], "structure": {"cell": {"a": 4.355, "c": 7.301}, "sites": [["Sr", "1a", 0, 0, 0], ["Cd", "2d", "1/3", "2/3", 0.3652], ["P", "2d", "1/3", "2/3", 0.7457]], "relaxed_in": "r²SCAN", "starting_structure": "a calculated one from the Materials Project"}, "values": {"sites": {"Sr": {"Vzz_1e21_V_per_m2": 0.22, "asymmetry": 0.0, "Vzz_axis": "along c", "isotope": "87Sr", "quadrupole_coupling_size_MHz": 1.6, "highest_NQR_line_MHz": 0.267}, "Cd": {"Vzz_1e21_V_per_m2": 3.41, "asymmetry": 0.0}, "P": {"Vzz_1e21_V_per_m2": -0.68, "asymmetry": 0.0}}}, "ground_state": {"method": "r²SCAN", "program": "dft", "energy_above_hull_meV_per_atom": 0, "magnetic_order": "none"}, "run_times": {"this_property": ["r²SCAN single point with electric field gradients (5 atoms, 375 k-points): 3 s on 4 vCPUs (AMD EPYC)."]}}